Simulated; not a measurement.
{"formula": "FePd4Ag", "space_group": "Pmmm", "property": "relaxed structure and formation energy", "method": {"name": "r²SCAN", "program": "dft", "known_error": "On magnetic metals in our tests, it missed measured formation enthalpies by 0.08 eV per atom and volumes by 2% on average. Its competing phases and elements may have used any of our builds. Put on one zero, their energies agreed within 0.13 meV per atom in nine of ten, but about one magnetic run in fifty ended in another state."}, "notes": ["A learned potential took the relaxation's first steps, and DFT finished it. No distortion of lower symmetry was looked for, except any that an order of spins or orbitals brings, so the crystal may be unstable against one.", "The hull is built from a list of measured and predicted phases of these elements, in the same method. Most of those were relaxed by a learned potential and then loosely by DFT, which in a few left the potential's cell as it was.", "In our tests the cohesive energies of 22 transition metals missed by 0.4 eV per atom on average, and a compound carries its elements' errors in proportion.", "The states at the Fermi level are averaged over about 0.1 eV.", "A label such as Pd1 counts that element's sites, in the structure's order.", "The formation energy is relative to ferromagnetic bcc Fe, fcc Pd (ferromagnetic in r²SCAN, unlike the real metal; the moments lower that metal by about 10 meV per Pd atom) and fcc Ag.", "Our list of phases has no other structure of this formula, so none was compared.", "r²SCAN puts the magnetic metals Cr, Fe and Co too low in energy beside many of their compounds, so one that has been made can seem unstable, most of all where that element is among its competing phases. In our tests, the formation energies of CoSb, Co₂P, Zr₂Co, HfCo₂, FeGe, FeSi and Cr₃Si lay about 0.1 to 0.2 eV per atom above measured ones, but those of Pt's alloys with Cr or Fe (CrPt₃, FePt, FePt₃ and Fe₃Pt) lay about as far below.", "r²SCAN can give a metal moments that are too large, or that the real one lacks, and can choose the wrong order."], "values": {"formation_energy_eV_per_atom": -0.094, "energy_above_hull_meV_per_atom": 43, "cohesive_energy_eV_per_atom": 4.08, "band_gap_eV": 0.0, "states_at_fermi_level_per_eV_per_atom": 0.5, "unenhanced_sommerfeld_coefficient_mJ_per_K2_per_mol_of_atoms": 1.18, "density_g_per_cm3": 10.92, "volume_Å3_per_atom": 14.94, "magnetic_order": "ferromagnetic", "kind_of_order_is_decided_in_this_method": true, "net_moment_μB_per_formula_unit": 4.2, "dimensions_of_bonding": 3, "is_polar": false, "nearest_neighbours_Å": {"Pd–Pd": 2.64, "Fe–Pd": 2.71, "Pd–Ag": 2.79}, "neighbours": {"Fe": "10 Pd (8 at 2.71 and 2 at 2.73 Å) and 2 Fe at 2.79 Å [cuboctahedron]", "Pd1": "1 Fe at 2.73 Å, 7 Pd (4 at 2.75, 2 at 2.79 and 1 at 2.97 Å) and 4 Ag at 2.79 Å [cuboctahedron]", "Pd2": "7 Pd (1 at 2.64, 4 at 2.75 and 2 at 2.79 Å), 4 Fe at 2.71 Å and 1 Ag at 2.89 Å [cuboctahedron]", "Ag": "10 Pd (8 at 2.79 and 2 at 2.89 Å) and 2 Ag at 2.79 Å [cuboctahedron]"}, "lowest_mixture_of_other_formulas": [{"formula": "Fe2Pd7", "space_group": "Fmmm", "share_of_atoms": 0.75, "formation_energy_eV_per_atom": -0.157, "structure_is_by_analogy": true}, {"formula": "PdAg3", "space_group": "P4/mmm", "share_of_atoms": 0.143, "formation_energy_eV_per_atom": -0.075, "structure_is_by_analogy": true}, {"formula": "Pd4Ag5", "space_group": "C2/m", "share_of_atoms": 0.107, "formation_energy_eV_per_atom": -0.076, "structure_is_from": "Alexandria"}], "energy_above_that_mixture_meV_per_atom": 43}, "structure": {"cell": {"a": 2.794, "b": 3.81, "c": 8.423}, "sites": [["Fe", "1a", 0, 0, 0], ["Pd", "2q", 0, 0, 0.3236], ["Pd", "2t", 0.5, 0.5, 0.1566], ["Ag", "1h", 0.5, 0.5, 0.5]], "relaxed_in": "r²SCAN", "before_relaxation": {"source": "a calculated one from the Alexandria database", "space_group": "Pmmm", "cell": {"a": 2.794, "b": 3.886, "c": 8.464}, "sites": [["Fe", "1a", 0, 0, 0], ["Pd", "2q", 0, 0, 0.323], ["Pd", "2t", 0.5, 0.5, 0.1567], ["Ag", "1h", 0.5, 0.5, 0.5]]}}, "run_times": {"relaxation_and_ground_state": ["The learned potential PET-OMat, first guess at the structure, which DFT may not use (6 atoms): 7 s on 4 vCPUs (AMD EPYC).", "r²SCAN single point, 8 runs (6 atoms): from 9 s (96 k-points, spin-polarised) to 34 s (936 k-points, spin-polarised) on 4 vCPUs (AMD EPYC), summing to 2.7 min.", "r²SCAN single point, 13 runs (spin-polarised): from 8 s (12 atoms, 288 k-points, light settings) to 54 s (24 atoms, 234 k-points) on 16 vCPUs (AMD EPYC), summing to 4.3 min.", "r²SCAN relaxation, 3 runs (spin-polarised): from 14 s (6 atoms, 420 k-points, 6 steps) to 35 s (12 atoms, 468 k-points, 5 steps) on 16 vCPUs (AMD EPYC), summing to 70 s.", "r²SCAN single point with band energies (6 atoms, 936 k-points, bands at 422 k-points, spin-polarised): 16 s on 16 vCPUs (AMD EPYC).", "Together these used 1.7 vCPU-hours."]}}